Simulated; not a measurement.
{"material": "amorphous Al₂Si₂O₇ on InGaAs₂", "family": "amorphous insulators on silicon, germanium and other cubic channels", "design": {"channel": "InGaAs2", "host": "Si", "guest": "Al", "share": 0.5, "nitrogen": 0}, "what": "one periodic stack of amorphous Al₂Si₂O₇ and InGaAs₂(001), with two interfaces", "formula": "Al30Ga24In24As40O117Si30", "method": "A stack is periodic, with two abrupt interfaces on InGaAs₂(001), and has no native oxide, interlayer, hydrogen or fixed charge. Both of the channel's faces end in Ga and In. The insulator has just enough extra anions to take the electrons of the faces' cut bonds. The channel is an unstrained, ordered cell of eight atoms, and not a random alloy. The insulator was melted and quenched between the faces by the learned potential PET-MAD, with every mass set to 25 u, under restraints that keep the channel whole, its back bonds free of anions, the anions apart and the film unpolarised. Then r²SCAN relaxed it for up to about eight steps at one k-point, with the channel's inner planes held, and lined up the two sides by the potentials at their atoms. The insulator's edges are medians over 6 cells of the glass alone, which PET-MAD quenched and r²SCAN relaxed. They are from PBE0 with 1/ε∞ of exact exchange, in one snapshot of PET-MAD's zero-point and 300 K vibrations. The channel's edges are HSE06's at r²SCAN's lattice, with the valence edge raised as spin–orbit coupling raises r²SCAN's. The code is our DFT code, but for the channel's lattice and spin–orbit shift and the glass's ε∞, which are VASP's.", "check_against_measurements": {"summary": "This method failed its check, against internal photoemission from one group on 12 channels and photoemission from seven groups on silicon. Between channels, a change in the insulator's conduction edge over the channel's valence edge was 0.68 eV off (root mean square), where 0.5 was allowed and predicting no change gives 0.70. A change of insulator was 0.69 eV off for electrons, against 0.64, and 0.87 for holes, against 0.92. Without silica, both were about twice as far off as predicting no change. Against internal photoemission, the conduction edges of insulators other than silica lay 0.5 eV too low on silicon, on average, and 0.5 eV too high on germanium. Barriers for holes were 0.7 eV too high on average, and Al₂O₃'s and HfO₂'s on silicon 0.9 to 2.3 eV too high. Nine of the alloy channels weren't compared, SiGe among them. The channel's gap, which the barrier for electrons subtracts, is unchecked, as are the density, the permittivity and the bonds.", "properties": {}}, "caveats": ["The potential feels no long-range field, and it sets where the ions near the interface end up, and so the interface's dipole. Melting eight pairs again in r²SCAN moved their mean barriers by up to 0.7 eV, and the standard errors leave that out.", "A stack has a gap if r²SCAN gives it over 0.3 eV at its one k-point. The others are averaged in, and the mean is unsound if they are the majority.", "By our own rule, a cell is partly crystallised if its cations' strongest Bragg peak is over half a perfect crystal's. Glassy ones have 0.15 to 0.4 of it, and some lie between.", "The hybrid's gaps of these glasses can miss those of real films by about 2 eV either way. Silica's is 9.9 eV against a measured 8.9 (Afanas'ev and Stesmans, 2000)."], "against_photoemission": "This very pair wasn't compared. In the check's Al₂O₃ on InGaAs₂, the insulator's conduction edge over the channel's valence edge is 0.27 eV below one group's measured value, and the barrier for holes is 1.33 eV above what follows from that group's gap of the insulator. This design may miss by another amount.", "this_stack": {"electron_barrier_ev": 4.726, "hole_barrier_ev": 3.309, "r2scan_gap_at_one_k_point_ev": 1.467}, "mean_of_all_stacks": {"electron_barrier_ev": 4.324, "hole_barrier_ev": 3.711, "percent_with_a_gap": 100.0}, "partly_crystallised": false, "strongest_bragg_peak_of_the_cations": 0.159, "mean_atom_of_the_channel_faces": {"bonds_to_insulator_anions": 2.062, "bonds_to_insulator_cations": 0.312, "bonds_along_the_face": 0.0, "share_with_under_four_bonds": 0.188}, "largest_force_left_ev_angstrom": 0.297, "quench_ps": 13.8, "structure_from_learned_potential": {"lattice_angstrom": [[11.782, 0.0, 0.0], [0.0, 11.782, 0.0], [0.0, 0.0, 35.513]], "sites_fractional": [["Ga", 0.9927, 0.003, 0.4052], ["In", 0.3132, 0.2962, 0.4216], ["Ga", 0.9981, 0.4972, 0.4077], ["In", 0.2109, 0.7272, 0.4173], ["Ga", 0.5242, 0.0237, 0.3996], ["In", 0.7565, 0.289, 0.4251], ["Ga", 0.4882, 0.5185, 0.4148], ["In", 0.786, 0.7809, 0.415], ["As", 0.1284, 0.3641, 0.3771], ["As", 0.3777, 0.1365, 0.3713], ["As", 0.1152, 0.8716, 0.3698], ["As", 0.3819, 0.6466, 0.3737], ["As", 0.6131, 0.3857, 0.3774], ["As", 0.8756, 0.1486, 0.3768], ["As", 0.6284, 0.8739, 0.3705], ["As", 0.8844, 0.6315, 0.3708], ["Ga", 0.0057, 0.2516, 0.333], ["In", 0.2508, 0.0003, 0.3307], ["Ga", 0.0015, 0.7502, 0.3293], ["In", 0.2534, 0.5035, 0.3337], ["Ga", 0.5023, 0.2548, 0.3313], ["In", 0.7565, 0.01, 0.3313], ["Ga", 0.5031, 0.7547, 0.3306], ["In", 0.7468, 0.502, 0.3321], ["As", 0.1151, 0.125, 0.2903], ["As", 0.385, 0.375, 0.2903], ["As", 0.1151, 0.625, 0.2903], ["As", 0.385, 0.875, 0.2903], ["As", 0.6151, 0.125, 0.2903], ["As", 0.885, 0.375, 0.2903], ["As", 0.6151, 0.625, 0.2903], ["As", 0.885, 0.875, 0.2903], ["Ga", 0.0, 0.0, 0.2488], ["In", 0.25, 0.25, 0.2488], ["Ga", 0.0, 0.5, 0.2488], ["In", 0.25, 0.75, 0.2488], ["Ga", 0.5, 0.0, 0.2488], ["In", 0.75, 0.25, 0.2488], ["Ga", 0.5, 0.5, 0.2488], ["In", 0.75, 0.75, 0.2488], ["As", 0.1151, 0.375, 0.2073], ["As", 0.385, 0.125, 0.2073], ["As", 0.1151, 0.875, 0.2073], ["As", 0.385, 0.625, 0.2073], ["As", 0.6151, 0.375, 0.2073], ["As", 0.885, 0.125, 0.2073], ["As", 0.6151, 0.875, 0.2073], ["As", 0.885, 0.625, 0.2073], ["Ga", 0.0, 0.25, 0.1659], ["In", 0.25, 0.0, 0.1659], ["Ga", 0.0, 0.75, 0.1659], ["In", 0.25, 0.5, 0.1659], ["Ga", 0.5, 0.25, 0.1659], ["In", 0.75, 0.0, 0.1659], ["Ga", 0.5, 0.75, 0.1659], ["In", 0.75, 0.5, 0.1659], ["As", 0.1151, 0.125, 0.1244], ["As", 0.385, 0.375, 0.1244], ["As", 0.1151, 0.625, 0.1244], ["As", 0.385, 0.875, 0.1244], ["As", 0.6151, 0.125, 0.1244], ["As", 0.885, 0.375, 0.1244], ["As", 0.6151, 0.625, 0.1244], ["As", 0.885, 0.875, 0.1244], ["Ga", 0.0003, 0.9987, 0.0846], ["In", 0.2514, 0.2464, 0.0843], ["Ga", 0.9876, 0.5066, 0.0839], ["In", 0.2506, 0.7537, 0.0854], ["Ga", 0.4944, 0.01, 0.0827], ["In", 0.7491, 0.2556, 0.0818], ["Ga", 0.5054, 0.5003, 0.0849], ["In", 0.7491, 0.754, 0.0806], ["As", 0.1059, 0.3731, 0.0472], ["As", 0.3755, 0.1237, 0.0405], ["As", 0.124, 0.8832, 0.0462], ["As", 0.3905, 0.6294, 0.0463], ["As", 0.6202, 0.391, 0.0401], ["As", 0.8822, 0.1215, 0.0408], ["As", 0.6201, 0.9033, 0.039], ["As", 0.8675, 0.6119, 0.0395], ["Ga", 0.0378, 0.2159, 0.0096], ["In", 0.23, 0.0092, 0.9959], ["Ga", 0.0155, 0.7335, 0.0159], ["In", 0.2464, 0.4982, 0.0135], ["Ga", 0.4798, 0.2738, 0.0082], ["In", 0.7457, 0.0331, 0.9897], ["Ga", 0.5311, 0.7375, 0.0122], ["In", 0.7049, 0.5277, 0.9849], ["O", 0.6292, 0.6908, 0.5238], ["O", 0.3259, 0.4462, 0.783], ["Al", 0.489, 0.6638, 0.9045], ["O", 0.5243, 0.4328, 0.8098], ["O", 0.005, 0.8621, 0.9066], ["O", 0.2675, 0.734, 0.5558], ["O", 0.1609, 0.0969, 0.8831], ["O", 0.5668, 0.1734, 0.9038], ["O", 0.0878, 0.7904, 0.4654], ["O", 0.4492, 0.7042, 0.7559], ["O", 0.5312, 0.4223, 0.7023], ["O", 0.5386, 0.0399, 0.5847], ["O", 0.874, 0.9267, 0.7439], ["Al", 0.2419, 0.0478, 0.5949], ["Si", 0.8602, 0.7142, 0.6815], ["O", 0.0665, 0.6986, 0.8571], ["O", 0.6281, 0.7068, 0.8987], ["O", 0.1736, 0.9404, 0.5623], ["O", 0.5251, 0.1218, 0.5103], ["O", 0.3445, 0.5371, 0.5266], ["O", 0.1203, 0.6302, 0.9982], ["Al", 0.3244, 0.6682, 0.7337], ["O", 0.7438, 0.1801, 0.6211], ["Si", 0.8995, 0.7187, 0.598], ["Si", 0.9613, 0.4526, 0.7733], ["O", 0.8943, 0.3563, 0.8006], ["O", 0.9861, 0.1676, 0.9223], ["O", 0.6063, 0.0309, 0.8432], ["Al", 0.986, 0.523, 0.539], ["O", 0.1438, 0.1528, 0.9831], ["O", 0.9638, 0.1606, 0.6462], ["Si", 0.5103, 0.5912, 0.6261], ["Al", 0.1009, 0.6462, 0.48], ["O", 0.1383, 0.247, 0.6819], ["O", 0.9747, 0.9241, 0.5111], ["Si", 0.0823, 0.8357, 0.8706], ["Al", 0.7974, 0.2739, 0.7739], ["O", 0.824, 0.7518, 0.9317], ["Si", 0.2532, 0.0231, 0.8608], ["O", 0.2062, 0.4477, 0.6525], ["Al", 0.9292, 0.3638, 0.8501], ["O", 0.2113, 0.6179, 0.759], ["Al", 0.1499, 0.6233, 0.9502], ["O", 0.5746, 0.8074, 0.6004], ["Si", 0.8881, 0.0485, 0.766], ["Si", 0.2949, 0.8669, 0.5606], ["O", 0.8216, 0.6727, 0.8622], ["O", 0.021, 0.4291, 0.5791], ["O", 0.1248, 0.5842, 0.5279], ["Al", 0.8596, 0.1005, 0.9145], ["Al", 0.695, 0.8529, 0.633], ["O", 0.6131, 0.562, 0.7432], ["O", 0.2263, 0.5344, 0.5918], ["O", 0.2595, 0.5213, 0.9549], ["O", 0.0742, 0.0141, 0.4488], ["O", 0.5785, 0.961, 0.6488], ["O", 0.1138, 0.8675, 0.7617], ["Si", 0.2513, 0.3801, 0.8812], ["O", 0.4522, 0.5879, 0.8636], ["Si", 0.3838, 0.4628, 0.9446], ["O", 0.2077, 0.4155, 0.7236], ["O", 0.7562, 0.1611, 0.9453], ["Si", 0.0986, 0.1813, 0.6431], ["O", 0.8968, 0.7784, 0.7944], ["Al", 0.8748, 0.0885, 0.615], ["O", 0.3092, 0.6319, 0.6882], ["O", 0.1963, 0.5076, 0.8735], ["O", 0.9048, 0.8959, 0.4366], ["O", 0.4328, 0.2395, 0.4563], ["Si", 0.2904, 0.8397, 0.9213], ["O", 0.4322, 0.4719, 0.6384], ["O", 0.9506, 0.6029, 0.4909], ["O", 0.0934, 0.4409, 0.7838], ["O", 0.8041, 0.5896, 0.6935], ["Si", 0.0747, 0.568, 0.8779], ["O", 0.7894, 0.3987, 0.6021], ["O", 0.845, 0.9715, 0.9423], ["Al", 0.8759, 0.4554, 0.6887], ["O", 0.8213, 0.3541, 0.8833], ["O", 0.0093, 0.0707, 0.7827], ["O", 0.045, 0.9095, 0.8364], ["O", 0.3592, 0.4612, 0.4401], ["O", 0.1709, 0.0672, 0.636], ["Al", 0.7102, 0.3198, 0.6354], ["O", 0.5633, 0.2943, 0.6415], ["Al", 0.3039, 0.5701, 0.6444], ["Al", 0.3667, 0.5613, 0.4792], ["O", 0.9775, 0.5084, 0.8524], ["Si", 0.5491, 0.1797, 0.4707], ["Si", 0.7219, 0.4295, 0.8998], ["O", 0.6698, 0.7434, 0.4533], ["O", 0.7412, 0.3979, 0.6775], ["O", 0.6006, 0.6375, 0.8112], ["O", 0.3369, 0.9125, 0.6038], ["Al", 0.0168, 0.9312, 0.5579], ["Si", 0.2269, 0.3491, 0.6858], ["O", 0.6551, 0.3603, 0.9337], ["Si", 0.638, 0.6451, 0.4821], ["O", 0.7626, 0.5434, 0.9246], ["O", 0.7302, 0.541, 0.4778], ["O", 0.3957, 0.3824, 0.9825], ["Al", 0.6373, 0.7011, 0.5719], ["O", 0.6746, 0.347, 0.7647], ["O", 0.163, 0.3093, 0.9078], ["Si", 0.579, 0.6784, 0.7679], ["O", 0.3282, 0.1264, 0.5668], ["Si", 0.7298, 0.0764, 0.8349], ["O", 0.3963, 0.6647, 0.6199], ["O", 0.4708, 0.2878, 0.7667], ["O", 0.2809, 0.3192, 0.8428], ["Si", 0.8595, 0.4974, 0.4815], ["O", 0.2616, 0.6635, 0.4702], ["Al", 0.1109, 0.9696, 0.7966], ["O", 0.9618, 0.0479, 0.579], ["Al", 0.646, 0.0666, 0.619], ["Al", 0.5009, 0.115, 0.8647], ["Al", 0.444, 0.063, 0.5454], ["O", 0.6414, 0.6855, 0.9844], ["O", 0.6585, 0.2666, 0.4706], ["O", 0.5146, 0.5889, 0.4652], ["O", 0.662, 0.7858, 0.7625], ["Al", 0.5862, 0.2725, 0.8006], ["O", 0.0413, 0.5796, 0.9212], ["O", 0.2981, 0.9453, 0.9491], ["O", 0.3673, 0.3925, 0.9064], ["O", 0.971, 0.8321, 0.9798], ["O", 0.391, 0.9202, 0.5342], ["O", 0.648, 0.4785, 0.8657], ["O", 0.1411, 0.267, 0.6098], ["O", 0.0227, 0.256, 0.8554], ["O", 0.098, 0.5857, 0.4331], ["O", 0.9247, 0.4094, 0.7319], ["O", 0.2195, 0.8838, 0.8796], ["O", 0.7663, 0.7503, 0.5946], ["O", 0.9025, 0.5864, 0.5791], ["Si", 0.0823, 0.2059, 0.8925], ["Al", 0.3866, 0.3334, 0.8087], ["Al", 0.1459, 0.411, 0.6078], ["O", 0.9854, 0.7952, 0.5756], ["Al", 0.5435, 0.4177, 0.7528], ["O", 0.787, 0.9985, 0.7997], ["O", 0.1972, 0.7476, 0.9323], ["Al", 0.6568, 0.5281, 0.6945], ["O", 0.5857, 0.574, 0.5892], ["O", 0.5907, 0.6137, 0.6616], ["Si", 0.0123, 0.9058, 0.4694], ["O", 0.9126, 0.5729, 0.7846], ["O", 0.8939, 0.4231, 0.5173], ["O", 0.5907, 0.0826, 0.4392], ["O", 0.8855, 0.4299, 0.4407], ["O", 0.2365, 0.0191, 0.8164], ["O", 0.8164, 0.0815, 0.869], ["O", 0.3791, 0.0413, 0.8744], ["Si", 0.907, 0.4608, 0.6052], ["Si", 0.2496, 0.5986, 0.5517], ["O", 0.3557, 0.3029, 0.6781], ["O", 0.5759, 0.1905, 0.9787], ["O", 0.485, 0.2298, 0.8336], ["O", 0.9301, 0.6984, 0.6415], ["O", 0.9578, 0.4611, 0.6472], ["Al", 0.9847, 0.8122, 0.7521], ["Al", 0.4852, 0.9199, 0.6117], ["Si", 0.4721, 0.3637, 0.6655], ["Si", 0.7571, 0.6746, 0.9018], ["Si", 0.2102, 0.4821, 0.7638], ["Al", 0.7789, 0.8557, 0.7781], ["O", 0.9544, 0.7361, 0.7125], ["O", 0.4089, 0.7843, 0.912], ["O", 0.478, 0.5599, 0.9414], ["O", 0.834, 0.1582, 0.7472], ["Al", 0.9154, 0.6562, 0.8251], ["O", 0.7703, 0.976, 0.6173], ["Si", 0.6322, 0.2217, 0.9385], ["O", 0.7184, 0.2024, 0.8134], ["Si", 0.5525, 0.539, 0.8387], ["Si", 0.9136, 0.8499, 0.94], ["O", 0.7594, 0.8011, 0.6735]]}, "structure_after_r2scan": {"lattice_angstrom": [[11.782, 0.0, 0.0], [0.0, 11.782, 0.0], [0.0, 0.0, 35.513]], "sites_fractional": [["Ga", 0.9889, 0.993, 0.4054], ["In", 0.3089, 0.2812, 0.4228], ["Ga", 0.9932, 0.488, 0.4047], ["In", 0.2062, 0.716, 0.4181], ["Ga", 0.5191, 0.0154, 0.3996], ["In", 0.7512, 0.2719, 0.4257], ["Ga", 0.4778, 0.5052, 0.415], ["In", 0.7737, 0.7741, 0.4156], ["As", 0.1259, 0.3551, 0.3764], ["As", 0.3754, 0.1314, 0.3708], ["As", 0.1128, 0.8641, 0.3702], ["As", 0.3785, 0.6405, 0.3742], ["As", 0.6076, 0.3762, 0.3785], ["As", 0.8761, 0.1418, 0.3768], ["As", 0.6237, 0.8684, 0.3696], ["As", 0.8787, 0.6289, 0.3711], ["Ga", 0.0027, 0.249, 0.3323], ["In", 0.2459, 0.9953, 0.331], ["Ga", 0.9967, 0.7461, 0.3295], ["In", 0.249, 0.4986, 0.3341], ["Ga", 0.5006, 0.2525, 0.3315], ["In", 0.7543, 0.007, 0.3317], ["Ga", 0.4989, 0.7494, 0.3303], ["In", 0.7419, 0.4968, 0.3331], ["As", 0.1151, 0.125, 0.2903], ["As", 0.385, 0.375, 0.2903], ["As", 0.1151, 0.625, 0.2903], ["As", 0.385, 0.875, 0.2903], ["As", 0.6151, 0.125, 0.2903], ["As", 0.885, 0.375, 0.2903], ["As", 0.6151, 0.625, 0.2903], ["As", 0.885, 0.875, 0.2903], ["Ga", 0.0, 0.0, 0.2488], ["In", 0.25, 0.25, 0.2488], ["Ga", 0.0, 0.5, 0.2488], ["In", 0.25, 0.75, 0.2488], ["Ga", 0.5, 0.0, 0.2488], ["In", 0.75, 0.25, 0.2488], ["Ga", 0.5, 0.5, 0.2488], ["In", 0.75, 0.75, 0.2488], ["As", 0.1151, 0.375, 0.2073], ["As", 0.385, 0.125, 0.2073], ["As", 0.1151, 0.875, 0.2073], ["As", 0.385, 0.625, 0.2073], ["As", 0.6151, 0.375, 0.2073], ["As", 0.885, 0.125, 0.2073], ["As", 0.6151, 0.875, 0.2073], ["As", 0.885, 0.625, 0.2073], ["Ga", 0.0, 0.25, 0.1659], ["In", 0.25, 0.0, 0.1659], ["Ga", 0.0, 0.75, 0.1659], ["In", 0.25, 0.5, 0.1659], ["Ga", 0.5, 0.25, 0.1659], ["In", 0.75, 0.0, 0.1659], ["Ga", 0.5, 0.75, 0.1659], ["In", 0.75, 0.5, 0.1659], ["As", 0.1151, 0.125, 0.1244], ["As", 0.385, 0.375, 0.1244], ["As", 0.1151, 0.625, 0.1244], ["As", 0.385, 0.875, 0.1244], ["As", 0.6151, 0.125, 0.1244], ["As", 0.885, 0.375, 0.1244], ["As", 0.6151, 0.625, 0.1244], ["As", 0.885, 0.875, 0.1244], ["Ga", 0.0021, 0.9951, 0.0832], ["In", 0.2552, 0.242, 0.0841], ["Ga", 0.9864, 0.5077, 0.084], ["In", 0.2481, 0.756, 0.0843], ["Ga", 0.4977, 0.0052, 0.0821], ["In", 0.7493, 0.2544, 0.0803], ["Ga", 0.5055, 0.4987, 0.083], ["In", 0.7574, 0.7452, 0.0807], ["As", 0.1081, 0.37, 0.0482], ["As", 0.3716, 0.1106, 0.0399], ["As", 0.1123, 0.8706, 0.0422], ["As", 0.3899, 0.631, 0.0451], ["As", 0.6165, 0.3849, 0.0368], ["As", 0.8811, 0.116, 0.0395], ["As", 0.6289, 0.8967, 0.0387], ["As", 0.8565, 0.5924, 0.0399], ["Ga", 0.0401, 0.2127, 0.0112], ["In", 0.2261, 0.9973, 0.9938], ["Ga", 0.0009, 0.7124, 0.0143], ["In", 0.2437, 0.4994, 0.0136], ["Ga", 0.4759, 0.2596, 0.0077], ["In", 0.7575, 0.0108, 0.9873], ["Ga", 0.5385, 0.7334, 0.0119], ["In", 0.6367, 0.4998, 0.9691], ["O", 0.6235, 0.6681, 0.5223], ["O", 0.2686, 0.3794, 0.7907], ["Al", 0.475, 0.6385, 0.8984], ["O", 0.4907, 0.4077, 0.8018], ["O", 0.9993, 0.8277, 0.9031], ["O", 0.2496, 0.7074, 0.5546], ["O", 0.148, 0.0653, 0.8782], ["O", 0.5626, 0.1497, 0.8968], ["O", 0.0781, 0.775, 0.4643], ["O", 0.4499, 0.6696, 0.7447], ["O", 0.5198, 0.3797, 0.6968], ["O", 0.5295, 0.0028, 0.582], ["O", 0.8769, 0.8805, 0.7403], ["Al", 0.2294, 0.0184, 0.5945], ["Si", 0.853, 0.672, 0.6775], ["O", 0.099, 0.6666, 0.859], ["O", 0.6118, 0.6837, 0.8922], ["O", 0.1613, 0.9131, 0.5617], ["O", 0.5083, 0.104, 0.5098], ["O", 0.3286, 0.5103, 0.5266], ["O", 0.1032, 0.6067, 0.9957], ["Al", 0.3208, 0.6332, 0.7257], ["O", 0.7328, 0.1435, 0.6169], ["Si", 0.8896, 0.6846, 0.5947], ["Si", 0.9291, 0.4121, 0.7638], ["O", 0.8914, 0.3061, 0.7936], ["O", 0.9741, 0.1407, 0.917], ["O", 0.6012, 0.9851, 0.8413], ["Al", 0.9745, 0.4965, 0.5335], ["O", 0.139, 0.1424, 0.9838], ["O", 0.9476, 0.12, 0.6488], ["Si", 0.4951, 0.5536, 0.6213], ["Al", 0.092, 0.6302, 0.4785], ["O", 0.1238, 0.2155, 0.6819], ["O", 0.9625, 0.9038, 0.5104], ["Si", 0.0835, 0.8011, 0.8684], ["Al", 0.7882, 0.2255, 0.7677], ["O", 0.8069, 0.733, 0.922], ["Si", 0.2471, 0.9933, 0.8582], ["O", 0.1916, 0.4125, 0.6505], ["Al", 0.9268, 0.3387, 0.8423], ["O", 0.2286, 0.5761, 0.7573], ["Al", 0.1354, 0.6029, 0.9476], ["O", 0.5632, 0.77, 0.5997], ["Si", 0.887, 0.0024, 0.7625], ["Si", 0.2817, 0.839, 0.5592], ["O", 0.8033, 0.6383, 0.8543], ["O", 0.006, 0.3937, 0.5712], ["O", 0.1116, 0.5598, 0.5252], ["Al", 0.848, 0.0733, 0.9092], ["Al", 0.6844, 0.8163, 0.6321], ["O", 0.6074, 0.5167, 0.7381], ["O", 0.1986, 0.5087, 0.5912], ["O", 0.2572, 0.5136, 0.9535], ["O", 0.0685, 0.9998, 0.4497], ["O", 0.5682, 0.9263, 0.6466], ["O", 0.1142, 0.8263, 0.7576], ["Si", 0.2506, 0.3367, 0.8814], ["O", 0.4337, 0.5586, 0.8595], ["Si", 0.3732, 0.443, 0.9446], ["O", 0.2246, 0.38, 0.7207], ["O", 0.743, 0.1333, 0.9408], ["Si", 0.0805, 0.1482, 0.6434], ["O", 0.9004, 0.7237, 0.788], ["Al", 0.8633, 0.0522, 0.6152], ["O", 0.2872, 0.6085, 0.6808], ["O", 0.1892, 0.4568, 0.869], ["O", 0.8971, 0.8864, 0.4359], ["O", 0.4426, 0.2342, 0.4536], ["Si", 0.2801, 0.8174, 0.922], ["O", 0.4163, 0.4364, 0.6344], ["O", 0.9402, 0.585, 0.4875], ["O", 0.0607, 0.4369, 0.7676], ["O", 0.7941, 0.5464, 0.6864], ["Si", 0.0784, 0.5358, 0.8728], ["O", 0.773, 0.3617, 0.5936], ["O", 0.8417, 0.9471, 0.9381], ["Al", 0.8606, 0.4108, 0.6796], ["O", 0.8124, 0.3377, 0.8731], ["O", 0.0061, 0.0277, 0.7802], ["O", 0.0436, 0.8663, 0.8327], ["O", 0.3473, 0.4475, 0.4396], ["O", 0.1595, 0.0387, 0.6357], ["Al", 0.6919, 0.2837, 0.6264], ["O", 0.5467, 0.2581, 0.6336], ["Al", 0.2848, 0.537, 0.6386], ["Al", 0.3549, 0.5434, 0.4799], ["O", 0.9767, 0.4892, 0.8437], ["Si", 0.5469, 0.162, 0.4715], ["Si", 0.7088, 0.4051, 0.8903], ["O", 0.6511, 0.7294, 0.4511], ["O", 0.7245, 0.3608, 0.6681], ["O", 0.5793, 0.6054, 0.8051], ["O", 0.3259, 0.8806, 0.6024], ["Al", 0.0058, 0.902, 0.5571], ["Si", 0.2193, 0.3123, 0.6823], ["O", 0.6496, 0.3365, 0.9265], ["Si", 0.6263, 0.6286, 0.4798], ["O", 0.7423, 0.5205, 0.9158], ["O", 0.7193, 0.5271, 0.472], ["O", 0.3907, 0.3765, 0.9847], ["Al", 0.628, 0.6674, 0.5704], ["O", 0.6596, 0.2926, 0.7584], ["O", 0.1625, 0.2683, 0.9088], ["Si", 0.5739, 0.6381, 0.7606], ["O", 0.318, 0.0972, 0.5675], ["Si", 0.7234, 0.0288, 0.8299], ["O", 0.382, 0.6254, 0.613], ["O", 0.451, 0.252, 0.7603], ["O", 0.2994, 0.2617, 0.8486], ["Si", 0.8479, 0.4828, 0.4765], ["O", 0.2527, 0.6483, 0.471], ["Al", 0.1099, 0.9267, 0.7932], ["O", 0.9537, 0.0159, 0.5801], ["Al", 0.6364, 0.0288, 0.6161], ["Al", 0.4961, 0.0776, 0.8602], ["Al", 0.4315, 0.0355, 0.5444], ["O", 0.6396, 0.6651, 0.984], ["O", 0.6618, 0.2411, 0.4727], ["O", 0.5022, 0.5714, 0.4654], ["O", 0.6661, 0.7384, 0.7566], ["Al", 0.5703, 0.2006, 0.7869], ["O", 0.0401, 0.5433, 0.9162], ["O", 0.2989, 0.9249, 0.9488], ["O", 0.3597, 0.365, 0.9087], ["O", 0.9463, 0.7973, 0.9759], ["O", 0.3759, 0.8933, 0.5321], ["O", 0.6228, 0.4442, 0.8583], ["O", 0.109, 0.2375, 0.6098], ["O", 0.0264, 0.2412, 0.8529], ["O", 0.0934, 0.5729, 0.4314], ["O", 0.8932, 0.3586, 0.7238], ["O", 0.2143, 0.859, 0.8799], ["O", 0.7563, 0.7158, 0.5931], ["O", 0.8894, 0.5541, 0.5743], ["Si", 0.076, 0.1774, 0.8893], ["Al", 0.3756, 0.29, 0.8063], ["Al", 0.1126, 0.3824, 0.6085], ["O", 0.9742, 0.7629, 0.5724], ["Al", 0.5343, 0.3762, 0.7479], ["O", 0.7853, 0.9466, 0.7965], ["O", 0.1831, 0.7347, 0.9367], ["Al", 0.6439, 0.4873, 0.6882], ["O", 0.5769, 0.5375, 0.5858], ["O", 0.5726, 0.5768, 0.6579], ["Si", 0.0036, 0.8912, 0.4689], ["O", 0.8509, 0.5112, 0.7798], ["O", 0.8772, 0.403, 0.5115], ["O", 0.5855, 0.0615, 0.4408], ["O", 0.8775, 0.4175, 0.4361], ["O", 0.2332, 0.9801, 0.8139], ["O", 0.8104, 0.0497, 0.8634], ["O", 0.3721, 0.0117, 0.8729], ["Si", 0.8905, 0.423, 0.5962], ["Si", 0.2322, 0.5717, 0.5512], ["O", 0.3434, 0.26, 0.6712], ["O", 0.5564, 0.1831, 0.9723], ["O", 0.48, 0.1773, 0.8239], ["O", 0.9241, 0.6604, 0.6377], ["O", 0.9476, 0.418, 0.6382], ["Al", 0.9881, 0.7675, 0.7467], ["Al", 0.4746, 0.8845, 0.6096], ["Si", 0.4581, 0.3249, 0.6594], ["Si", 0.7412, 0.6502, 0.8939], ["Si", 0.1975, 0.4436, 0.7602], ["Al", 0.7824, 0.8064, 0.773], ["O", 0.9477, 0.686, 0.7093], ["O", 0.3929, 0.7504, 0.9124], ["O", 0.4791, 0.5317, 0.9378], ["O", 0.8293, 0.1082, 0.7427], ["Al", 0.8861, 0.6002, 0.8166], ["O", 0.7607, 0.9388, 0.6166], ["Si", 0.6206, 0.1978, 0.933], ["O", 0.706, 0.1463, 0.8044], ["Si", 0.5268, 0.507, 0.8317], ["Si", 0.9025, 0.8209, 0.9347], ["O", 0.7526, 0.7609, 0.6715]]}, "definitions": "The barrier for holes is the channel's valence edge less the insulator's, and that for electrons is the insulator's conduction edge less the channel's. By our own rule, the glass's valence edge passes over one filled level for every 20 anions, which in oxides usually puts it 0.2 to 0.7 eV under the highest, and with nitrogen can put it further. Its conduction edge passes over up to as many empty levels that are spread over fewer than ten atoms.", "run_times": ["r²SCAN and HSE06 on the channel's crystal in our DFT code (8 atoms): 279 s on 16 vCPUs (AMD EPYC).", "melt, quench and vibrations of the glass with PET-MAD, 6 runs (121 atoms): 1,973 to 2,787 s each on 4 vCPUs (AMD EPYC).", "r²SCAN relaxation of the glass in our DFT code, 6 runs (121 atoms): 88 to 274 s each on 16 vCPUs (AMD EPYC).", "levels of the glass in our DFT code, once with HSE06 and twice with dielectric-dependent PBE0, 6 runs (121 atoms): 221 to 248 s each on 16 vCPUs (AMD EPYC).", "melt and quench of the insulator on the channel with PET-MAD, 10 runs (265 atoms): 901 to 1,931 s each on 16 vCPUs (AMD EPYC, Intel Xeon).", "r²SCAN relaxation of the stack in our DFT code, 10 runs (265 atoms): 220 to 509 s each on 16 vCPUs (AMD EPYC, Intel Xeon)."]}